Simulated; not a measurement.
{"formula": "Fe3Te3O9(TeO3)", "space_group": "P2_1/c", "property": "magnetic ordering temperature, exchange couplings and magnons", "method": {"name": "r²SCAN linear response, with a classical Monte Carlo", "program": "The DFT code and UppASD 6.0.2"}, "notes": ["The spins are turned slightly, with all the electrons free to relax, and the energy is mapped on E = −Σ J e·e over pairs of unit vectors, so a positive J favours parallel spins.", "The magnons are from linear spin-wave theory without anisotropy.", "The response leaves out the U with which the crystal was relaxed.", "The Curie–Weiss temperature is much rougher than an ordering temperature, and can have the wrong sign where couplings compete.", "A coupling's neighbours are the number of such pairs that an atom of its first site has, on average.", "An element's sites are numbered as they come in the structure.", "The values leave out spin–orbit coupling.", "The remaining notes are on the crystal's structure and ground state.", "In our tests on oxides, the gap in r²SCAN with a U missed measured ones by 0.5 eV on average, and was about as often too wide as too narrow.", "r²SCAN+U can choose the wrong magnetic order, or give one to a crystal that really has none."], "caution": "Some of these results are doubtful; see the notes after them.", "structure": {"cell": {"a": 9.196, "b": 7.415, "c": 15.847, "beta": 108.14}, "sites": [["Fe", "4e", 0.0771, 0.1235, 0.096], ["Fe", "4e", 0.173, 0.6328, 0.8024], ["Fe", "4e", 0.1831, 0.1307, 0.8056], ["Te", "4e", 0.0504, 0.622, 0.1354], ["Te", "4e", 0.3191, 0.6275, 0.5096], ["Te", "4e", 0.3347, 0.1418, 0.5322], ["Te", "4e", 0.4826, 0.1096, 0.2539], ["O", "4e", 0.0268, 0.6083, 0.6691], ["O", "4e", 0.0395, 0.1576, 0.6727], ["O", "4e", 0.1167, 0.6113, 0.5098], ["O", "4e", 0.1234, 0.1263, 0.5035], ["O", "4e", 0.1399, 0.1169, 0.3356], ["O", "4e", 0.1743, 0.6178, 0.264], ["O", "4e", 0.3019, 0.6835, 0.9268], ["O", "4e", 0.307, 0.071, 0.9327], ["O", "4e", 0.3211, 0.1692, 0.1134], ["O", "4e", 0.345, 0.5746, 0.7553], ["O", "4e", 0.3792, 0.5525, 0.1179], ["O", "4e", 0.3808, 0.2016, 0.79]], "relaxed_in": "r²SCAN+U (U = 2.5 eV on Fe)", "starting_structure": "a calculated one from the Materials Project"}, "values": {"neel_temperature_K": 60, "mean_field_temperature_K": 244, "curie_weiss_temperature_K": -260, "model_keeps_the_order": true, "magnon_bandwidth_meV": 29, "fastest_magnon_speed_km_per_s": 7.9, "slowest_magnon_speed_km_per_s": 0.73, "mean_spins_with_what_they_induce_μB": {"Fe1": 4.06, "Fe2": 4.86, "Fe3": 4.87}, "chief_couplings": [{"pair": "Fe2–Fe3", "distance_Å": 3.19, "neighbours": 1, "spins": "parallel", "J_meV": -2.7}, {"pair": "Fe2–Fe3", "distance_Å": 3.69, "neighbours": 1, "spins": "opposed", "J_meV": -34.9}, {"pair": "Fe2–Fe3", "distance_Å": 3.72, "neighbours": 1, "spins": "opposed", "J_meV": -21.6}, {"pair": "Fe1–Fe1", "distance_Å": 3.45, "neighbours": 1, "spins": "opposed", "J_meV": -2.7}, {"pair": "Fe1–Fe3", "distance_Å": 3.65, "neighbours": 1, "spins": "opposed", "J_meV": -8.8}, {"pair": "Fe1–Fe2", "distance_Å": 3.65, "neighbours": 1, "spins": "parallel", "J_meV": -4.6}, {"pair": "Fe1–Fe2", "distance_Å": 3.67, "neighbours": 1, "spins": "opposed", "J_meV": -9.1}, {"pair": "Fe2–Fe2", "distance_Å": 4.83, "neighbours": 2, "spins": "opposed", "J_meV": -2.7}, {"pair": "Fe2–Fe2", "distance_Å": 7.67, "neighbours": 2, "spins": "opposed", "J_meV": -0.9}]}, "ground_state": {"method": "r²SCAN+U", "program": "dft", "energy_above_hull_meV_per_atom": 9, "magnetic_order": "antiferromagnetic"}, "notes_on_the_results": {"notes": ["In this calculation it is an insulator, with a gap of 0.14 eV. That is judged on a k-mesh, between whose points so narrow a gap may close. The moments on O1 (0.22 μB), O2 (0.12 μB), O7 (0.11 μB), O10 (0.11 μB) and O12 (0.11 μB) count as induced, and not as spins. Induced moments are by Hirshfeld's partitioning.", "All of one atom's couplings add up to: Fe1 +15.6, Fe2 +65.2, Fe3 +69.2 meV. In such a sum each counts as positive where it favours this order. The model fades them out between 7 and 14 Å, and each sum is of the faded ones, though the chief couplings are given whole. In the model, parallel spins lie 57 meV per spin above this order, with the structure held.", "In the model this order is stable against every small turn, so no spiral, canting or other order lies lower.", "In one direction its order has next to no stiffness, since its layers or chains are hardly coupled or since couplings cancel, and a lone layer or chain of such spins never quite orders. So the Monte Carlo's figure is only an estimate: the temperature at which the order spreads across the finite sample that was simulated, or across one of its layers. Whether and where the real crystal orders would depend on its anisotropy and on quantum fluctuations, which are left out.", "The response is on a k-mesh of 36 points, with a smearing of 0.05 eV. The DFT code warned that this smearing is too wide for a gap on that mesh, so the couplings may be far from those at 0 K.", "With the same couplings, quantum spins that all had one S would have mean-field and Curie–Weiss temperatures (S + 1)/S times as large as these classical ones. But the model's moments differ in size, and if the real spins do too, no such factor holds.", "For Cr, Mn, Fe and Ni, r²SCAN's couplings are usually too strong (judging by Alaei et al., arXiv:2504.15764). Classical spins order too low, which partly hides that in the temperature."]}, "run_times": {"this_property": ["r²SCAN single point (76 atoms, 18 k-points, spin-polarised, light settings): 4.6 min on 16 vCPUs (AMD EPYC).", "r²SCAN single point with exchange couplings (76 atoms, 36 k-points, spin-polarised): 26 min on 60 vCPUs (Intel Xeon).", "UppASD, classical Heisenberg Monte Carlo temperature scan with the model's ground state and spin waves (12 spins and 830 couplings per cell, supercells of some thousands of spins): 6.0 min on 2 vCPUs (AMD EPYC).", "UppASD, classical Heisenberg Monte Carlo temperature scan with the model's ground state and spin waves, repeated with runs 16 times as long (12 spins and 830 couplings per cell, supercells of some thousands of spins): 87 min on 4 vCPUs (AMD EPYC).", "Together these used 34 vCPU-hours."]}}